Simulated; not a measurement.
{"formula": "CdZn2(PO4)2", "space_group": "P-1", "property": "effective masses", "method": {"name": "r²SCAN without spin–orbit coupling or phonons, as the bare bands' conductivity masses, averaged over each edge's carriers at 300 K", "program": "The DFT code and BoltzTraP2 26.3.1", "known_error": "In our tests against HSE06 with spin–orbit coupling, r²SCAN's mean masses were 8% off for the electrons of 12 semiconductors and 13% off for the holes of nine, which were mostly too light."}, "notes": ["A carrier's mass is the harmonic mean over directions.", "The distance to the next band is the least at one k-point, among the states within 0.1 eV of the edge.", "Coordinates of k are in the reciprocal axes of the conventional cell.", "The remaining notes are on the crystal's structure and ground state.", "The gap in r²SCAN is typically 20 to 30% too narrow, by our tests."], "values": {"electron_mass_mₑ": 0.45, "electron_masses_by_direction_mₑ": {"at 17° from a": 0.39, "at 14° from the normal to the ac plane": 0.45, "at 14° from c": 0.52}, "electron_density_of_states_mass_mₑ": 0.44, "effective_density_of_conduction_states_at_300_K_per_cm3": 7.4e+18, "conduction_bottom_at": "Γ", "distance_to_the_next_conduction_band_eV": 3.09, "hole_mass_mₑ": 1.8, "hole_masses_by_direction_mₑ": {"at 12° from the normal to the ab plane": 1.1, "at 14° from the normal to the bc plane": 2.2, "at 6° from b": 3.1}, "hole_density_of_states_mass_mₑ": 3.0, "effective_density_of_valence_states_at_300_K_per_cm3": 1.3e+20, "valence_top_at": "near k = (0.27, 0.11, −0.47)", "distance_to_the_next_valence_band_eV": 0.22}, "structure": {"cell": {"a": 5.15, "b": 5.221, "c": 6.483, "alpha": 74.93, "beta": 86.01, "gamma": 65.24}, "sites": [["Cd", "1a", 0, 0, 0], ["Zn", "2i", 0.2945, 0.2438, 0.3127], ["P", "2i", 0.3447, 0.3798, 0.7732], ["O", "2i", 0.1165, 0.6867, 0.6783], ["O", "2i", 0.2565, 0.244, 0.9921], ["O", "2i", 0.3657, 0.6048, 0.2007], ["O", "2i", 0.3844, 0.1699, 0.6302]], "relaxed_in": "r²SCAN", "starting_structure": "a calculated one from the Open Quantum Materials Database"}, "ground_state": {"method": "r²SCAN", "program": "dft", "energy_above_hull_meV_per_atom": 8, "magnetic_order": "none"}, "run_times": {"this_property": ["r²SCAN single point with band energies, 5 runs (13 atoms, 75 k-points): from 11 s (bands at 287 k-points) to 16 s (bands at 196 k-points) on 16 vCPUs (Intel Xeon), summing to 64 s.", "r²SCAN single point with band energies (13 atoms, 75 k-points, bands at 1 k-point): 8 s on 4 vCPUs (AMD EPYC).", "BoltzTraP2, band interpolation and Boltzmann transport (13 atoms, 4 bands, 704 irreducible k-points): 15 s on 4 vCPUs (AMD EPYC).", "Together these used 19 vCPU-minutes."]}}